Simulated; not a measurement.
{"title": "Selective deposition: MoO₂Cl₂ [dichlorodioxomolybdenum] on a layer of the inhibitor SiMe₃(NMe₂) [(dimethylamino)trimethylsilane] on α-cristobalite SiO₂(101) with 4.9 single silanols per nm²", "layer": {"each_molecule_binds_by": "SiMe₃(NMe₂) + H* → SiC₃H₉* + C₂H₇N", "molecules_in_the_full_cell": 4, "molecules_per_nm2": 2.5, "note": "The layer is taken as given here, whether or not it would form and last at a process's temperature."}, "notation": "A star marks what is bound to the surface, and an inhibitor's group is written as its formula in square brackets.", "series": [{"series": "Selective deposition: MoO₂Cl₂ [dichlorodioxomolybdenum] on a layer of SiMe₃(NMe₂) [(dimethylamino)trimethylsilane] on each surface", "what_changes": "the surface"}, {"series": "Selective deposition: each precursor on a layer of SiMe₃(NMe₂) [(dimethylamino)trimethylsilane] on α-cristobalite SiO₂(101) with 4.9 single silanols per nm²", "what_changes": "the precursor"}, {"series": "Selective deposition: MoO₂Cl₂ [dichlorodioxomolybdenum] on a layer of each inhibitor on α-cristobalite SiO₂(101) with 4.9 single silanols per nm²", "what_changes": "the inhibitor"}], "method": {"slab": "The slab was cut from the bulk crystal, with two sheets of tetrahedra. Its lowest layers are held at the bulk's places, and their cut bonds are capped with H. Its top was annealed with the learned potential PET-MAD-S 1.6, and r²SCAN+rVV10 then chose among several forms. Learned potentials proposed the layer's packing. For this record DFT relaxed all but the 40 held atoms of the slab's 160 (Si₃₆C₁₂H₄₈O₆₄), in a periodic cell of 12.86 by 12.86 Å at 99° (1.63 nm²) that is 27.5 Å high. Those atoms and that height are the full layer's.", "dft": "Plane-wave PAW DFT, with a cutoff of 540 eV (around which the plane waves fade out), the Γ point alone, Gaussian smearing of 0.01 eV and a dipole correction. Each gas is one molecule in a box, at the same cutoff. Structures were converged on r²SCAN+rVV10's own forces, to 0.05 eV/Å, or at worst 0.1, unless a doubt says otherwise, by our optimiser, in which a learned potential only chooses the next point. Each energy is then a single point with a search for lower electronic states, magnetic ones included. The values in HSE06-D3(BJ), optB88-vdW, rev-vdW-DF2 and ωB97M-V are such single points on r²SCAN+rVV10's structures, and not those methods' own minima or saddles.", "search": "The structures were proposed by the potential PET-MAD (PET-MAD-S 1.6, learned from r²SCAN without spin), with D3(BJ) added. For binding, the whole precursor was dropped on the layer from up to 32 starts, and the lowest were briefly annealed with the layer. A reaction's own start counts as bound too, unless the potential's way in to it has a hump that would hinder it. A lower start behind such a hump is noted, or listed as a reaction if it binds by over 1.8 eV. Each search's energies count from the lowest, in DFT, of a few forms of the layer alone, among them any lower one that it had itself made. These reactions were searched, unless a note says otherwise: up to three sorts with the face itself, at the roomiest places that the layer leaves, and the likeliest of a few sorts of attack on the inhibitor. For each, the precursor was lowered into the layer from up to 32 starts, held with its bonds half made, and annealed. The lowest structures were climbed to saddles, or scanned along those bonds. Where the top was low, the precursor was also drawn back out by stages, to look for a higher point on its way in. DFT then converged the best path's top and its products, but didn't follow the path between them. A saddle has a negative curvature in DFT along the reacting bonds, and may have soft unstable motions besides. Where none was reached, the top is a structure that springs held, without the springs' energy, which can lie above or below the true saddle. Where the way in has a top too, the values are for the one whose free energy at 500 K is estimated to be higher, and each rate takes whichever is higher by its own method and temperature. A second learned potential also annealed some of the best structures, and its structure is used where DFT found that clearly lower. A lower pose or path, or another reaction altogether, may exist.", "states": "All of these are r²SCAN+rVV10's, unless a key names another method. An atom's number is its place in the cell, and a bonded neighbour is any atom within about 1.3 times the sum of the covalent radii, which at a saddle can be a mere contact. Energies count from the surface before the step, with any arriving gas far away. A slab's gap and edges are those of the whole thin slab at its k-points, surface states and underside included, so they aren't the material's own. The dipole is the whole cell's, and is positive where its positive end is on top. The room above a site is the mean distance to the inhibitors' nearest heavy atom from points 1.5, 3 and 4.5 Å above it, each counted up to 6 Å. Positions are those of the precursor and the atoms that hold it, with the vacuum along +z.", "rates": "Rates are by transition-state theory, from each named method's energies on r²SCAN+rVV10's structures, with a value for each temperature. The spread is the range of the methods' logarithms. rev-vdW-DF2 and optB88-vdW are close kin, so their agreement shows little. Gases are ideal, with their translation, rigid rotation, symmetry number and spin. Calculated vibrations are r²SCAN+rVV10's harmonic ones, of the whole molecule and of the surface's light atoms that it engages. A small imaginary one counts as real, and any under 50 cm⁻¹ is raised to that. Estimated vibrations come from a rule of ours, which turns a gas's rigid motions into soft vibrations and is fitted to calculated ones, so their prefactors are only typical ones. On 919 calculated states, most of them outside that fit, it misses the free energy's thermal part by 12% on average (about 13-fold in a rate at 280 °C), and by far more with bulky ligands, so it's shifted to match a like calculated state where there is one. Every site is taken to cover 0.2 nm², to match the calculated one, to ignore its neighbours and to trap each molecule that strikes it while it's empty. Desorption follows from that by detailed balance. “At once” marks a constant over kT/h, about 10¹³ s⁻¹, where this theory fails and no spread is given. A reaction's rate is how fast an unreacted site is converted for good, if that were its only reaction. A product can fall back until its by-product leaves, or until a further step uses it up, which is assumed to take a second. Only the time that a site spends unreacted is counted, so a rate can exceed that step's. The rate includes the wait for a molecule, so it can't exceed the collisions, and methods that all reach that limit may still differ on the barrier. Tunnelling, other conformers and a weakly bound molecule's free gliding are left out, so the spread isn't the whole error. These are single steps on an ideal face, and not rates of growth."}, "known_errors": ["This method's transition states missed our check against measurements: r²SCAN+rVV10 put 18 of 19, mostly of small molecules on silicon and metals, lower against the gas than experiments do, and was off by 0.38 eV on average (76% of their mean size, or 3.7 decades in a rate at 250 °C), and rev-vdW-DF2 by 0.30 eV (59%). A second check judged r²SCAN+rVV10's mean errors by pass marks that we fixed beforehand. Its measurements are mostly of small molecules, and its desorptions mostly of weakly bound ones, near 200 K. The 55 free-energy barriers to desorption from metals were 22% off, mostly too high, which passes, but is no better than guessing one value for all (rev-vdW-DF2 was 30% off, mostly too low, and misses). Without Au and Ag r²SCAN+rVV10's error is 32%, which would miss. The 31 on bare oxides and graphite were 18% off, which passes (rev-vdW-DF2 was 29% off, and misses). The 20 prefactors of desorption were 1.5 decades off, mostly too high, which only just passes, but is no better than guessing one value for all. The 16 free-energy barriers to a first reaction on metals were 26% off, mostly too low, which misses (rev-vdW-DF2 was 26% off, mostly too low, and misses). The 14 free-energy barriers to a layer's decomposition on metals were 51% off, mostly too high, which misses, and is no better than guessing one value for all (rev-vdW-DF2 was 50% off, and misses). The worst was four times too high, in a perfect layer that left its fragments no free site, and 3 more layers gave no value. The 10 chances that a precursor reacts at a collision were 4.2 decades off, too high in 8, which misses, and is no better than guessing one value for all (rev-vdW-DF2 was 4.0 decades off, too high in 8, and misses). About half of those references are our estimates from the dose that saturates a face, whereas the calculation is for its best site. The 12 chances that H₂ or CH₄ reacts at a collision with a metal were 1.6 decades off, too high in 12, which passes (rev-vdW-DF2 was 1.0 decades off, too high in 10, and passes). The 43 full layers' densities were 27% off, which misses. On metals the outcome was right for 42 of 43 molecules that react on heating, and 18 of 27 that leave whole, which misses. Another 5 of its slowest cases hadn't ended. No rate was checked for a precursor of Mo, Ru or Hf, on a native oxide, or for any precursor on a layer.", "The layer is one packing in a small periodic cell, on an ideal slab, and a missing molecule repeats in every cell. A real layer has a range of gaps, and boundaries and dirt, and can spread aside to make room. A co-reactant can also change it, as by hydrolysing a silane's remaining ligands. So these numbers don't say whether a real film grows. No barrier in a layer has been checked against a measurement.", "Forty cases on layers were searched again, from another seed and with twice the effort. In r²SCAN+rVV10, 76 bound states moved by 0.06 eV on average (5% of the binding), and three were lower by 0.2 to 0.9 eV. 126 reactions' tops moved by 0.15 eV (13% of their mean distance from the gas's level): 12 were lower by 0.2 to 1.3 eV, and 14 higher by 0.2 to 1.0. So the fastest rate at 250 °C moved over a hundredfold on 17 of 75 faces. Both searches share their potentials and their rules for sites, and can miss the same path.", "Outside the rates, energies are electronic ones, extrapolated to no smearing, with no zero-point, thermal or entropy terms and no spin–orbit coupling. They hold for this slab and coverage, and the slab's size wasn't varied for this case.", "These are calculated steps on ideal slabs, and no forecast of whether or where a film grows, even where the methods agree. A rule that we built on such steps called 22 of 50 published cases of selective deposition rightly (44%), where always saying “no selectivity” gets 25."], "on_the_full_layer": {"the_layer_alone": {"room_above_the_roomiest_site_Å": 2.9, "gap_eV": {"r²SCAN+rVV10": 6.04, "HSE06-D3(BJ)": 6.81}, "band_edges_from_the_vacuum_eV": {"r²SCAN+rVV10": {"highest_filled": -6.89, "lowest_empty": -0.85}, "HSE06-D3(BJ)": {"highest_filled": -7.53, "lowest_empty": -0.72}}, "dipole_e_Å": 0.52}, "binding": {"value": {"quantity": "adsorption energy of the whole precursor, which is negative where it binds", "eV": {"r²SCAN+rVV10": -0.41, "HSE06-D3(BJ)": -0.54, "optB88-vdW": -0.48, "rev-vdW-DF2": -0.3, "ωB97M-V": -0.42}, "agreement": "The slab's 5 methods with dispersion agree on the sign, and span 0.24 eV, or 59% of r²SCAN+rVV10's value."}, "held_by": "hydrogen bonding of its O to the face's H", "shortest_distances_Å": {"its O to the face's H": 1.94}, "height_of_its_Mo_above_the_undisturbed_layer's_highest_heavy_atom_Å": 1.1, "bader_charge_of_the_bound_molecule_e": -0.01}, "reactions": [{"sort": "exchange of its Cl with the face's O–H", "equation": "O–H* + MoO₂Cl₂ → O–MoO₂Cl* + HCl"}, {"sort": "an attack across the Si–O bond that anchors the inhibitor", "equation": "O–[C₃H₉Si]* + MoO₂Cl₂ → O–MoOCl₂(O[C₃H₉Si])*", "outcome": "DFT converged a saddle, which in the learned potential leads from the whole precursor to the products. On the way in between the inhibitors, the potential found no hump that lay above both its own top of the reaction and a level 1.1 eV under the gas.", "values": [{"quantity": "energy of the saddle, from the layer and the gas apart", "eV": {"r²SCAN+rVV10": 1.43, "HSE06-D3(BJ)": 1.43, "optB88-vdW": 1.39, "rev-vdW-DF2": 1.6, "ωB97M-V": 1.49}, "agreement": "The slab's 5 methods with dispersion agree on the sign, and span 0.21 eV, or 15% of r²SCAN+rVV10's value."}, {"quantity": "barrier, from the bound precursor to the saddle", "eV": {"r²SCAN+rVV10": 1.85, "HSE06-D3(BJ)": 1.97, "optB88-vdW": 1.87, "rev-vdW-DF2": 1.9, "ωB97M-V": 1.91}, "agreement": "The slab's 5 methods with dispersion span 0.12 eV, or 6% of r²SCAN+rVV10's value."}, {"quantity": "reaction energy with all the products on the surface, from the layer and the gas apart", "eV": {"r²SCAN+rVV10": -0.52, "HSE06-D3(BJ)": -0.57, "optB88-vdW": -0.56, "rev-vdW-DF2": -0.34, "ωB97M-V": -0.44}, "agreement": "The slab's 5 methods with dispersion agree on the sign, and span 0.23 eV, or 44% of r²SCAN+rVV10's value."}], "states": [{"state": "the reaction's top", "energy_eV": 1.43, "lengths_Å": {"Si148–O162": 2.04, "Mo161–O104": 2.11, "Si148–O104": 2.15}, "height_of_its_Mo_above_the_undisturbed_layer's_highest_heavy_atom_Å": -1.0, "bonded_neighbours_Å": {"O104": "Si82 1.66, Si148 2.15, Mo161 2.11", "Si148": "C153 1.85, C157 1.87, C149 1.88, O162 2.04, O104 2.15", "Mo161": "O163 1.68, O162 1.75, O104 2.11, Cl165 2.28, Cl164 2.28", "O162": "Mo161 1.75, Si148 2.04"}, "bader_charges_e": {"O104": -1.5, "Si148": 2.95, "Mo161": 2.55, "O162": -0.98}, "gap_eV": {"r²SCAN+rVV10": 2.17, "HSE06-D3(BJ)": 3.08}, "dipole_e_Å": 0.34}, {"state": "the products on the surface", "energy_eV": -0.52, "lengths_Å": {"Si148–O162": 1.7, "Mo161–O104": 1.89, "Si148–O104": 4.12}, "height_of_its_Mo_above_the_undisturbed_layer's_highest_heavy_atom_Å": -0.7, "bonded_neighbours_Å": {"O104": "Si82 1.64, Mo161 1.89", "Si148": "O162 1.70, C157 1.85, C153 1.85, C149 1.86", "Mo161": "O163 1.66, O162 1.81, O104 1.89, Cl165 2.34, Cl164 2.36", "O162": "Si148 1.70, Mo161 1.81"}, "bader_charges_e": {"O104": -1.34, "Si148": 3.03, "Mo161": 2.64, "O162": -1.25}, "gap_eV": {"r²SCAN+rVV10": 2.23, "HSE06-D3(BJ)": 3.16}, "dipole_e_Å": 0.3}]}], "rates": {"celsius": [250, 400, 550], "gas_pressure_Pa": 10, "log10_collisions_with_a_site_per_second": [4.2, 4.2, 4.1], "the_whole_molecule": {"vibrations": "estimated", "entropy_of_adsorption_J_per_mol_K_at_400_C_and_1_bar": -163, "desorption": {"log10_rate_constant_per_second": {"r²SCAN+rVV10": ["at once", "at once", "at once"], "rev-vdW-DF2": ["at once", "at once", "at once"], "optB88-vdW": ["at once", "at once", "at once"], "HSE06-D3(BJ)": [12.6, "at once", "at once"], "ωB97M-V": ["at once", "at once", "at once"]}}, "log10_share_of_sites_taken_if_it_did_not_react": {"r²SCAN+rVV10": [-9.6, -10.3, -10.6], "rev-vdW-DF2": [-10.7, -11.1, -11.3], "optB88-vdW": [-8.9, -9.7, -10.2], "HSE06-D3(BJ)": [-8.4, -9.3, -9.9], "ωB97M-V": [-9.5, -10.2, -10.6], "spread": [2.3, 1.8, 1.4]}}, "reactions": [{"equation": "O–H* + MoO₂Cl₂ → O–MoO₂Cl* + HCl"}, {"equation": "O–[C₃H₉Si]* + MoO₂Cl₂ → O–MoOCl₂(O[C₃H₉Si])*, where the inhibitor's group is in square brackets", "note": "By r²SCAN+rVV10 at 550 °C its product mostly falls back, so its rate rests on the assumed further step, and would be higher if that is quicker.", "vibrations": "estimated", "over_its_transition_state_from_the_bound_molecule": {"log10_prefactor_per_second_at_400_C": 10.6, "log10_rate_constant_per_second": {"r²SCAN+rVV10": [-6.6, -2.8, -0.3], "rev-vdW-DF2": [-7.1, -3.2, -0.7], "optB88-vdW": [-6.9, -3.0, -0.5], "HSE06-D3(BJ)": [-7.8, -3.7, -1.1], "ωB97M-V": [-7.2, -3.2, -0.7], "spread": [1.2, 0.9, 0.8]}}, "log10_rate_per_site_per_second_if_it_were_the_only_reaction": {"r²SCAN+rVV10": [-16.2, -13.0, -12.0], "rev-vdW-DF2": [-17.8, -14.3, -13.0], "optB88-vdW": [-15.8, -12.7, -11.7], "HSE06-D3(BJ)": [-16.2, -13.0, -11.7], "ωB97M-V": [-16.8, -13.5, -12.5], "spread": [2.0, 1.6, 1.3]}}]}}, "on_the_layer_with_one_molecule_missing": {"the_layer_alone": {"room_above_the_roomiest_site_Å": 4.8, "gap_eV": {"r²SCAN+rVV10": 5.95, "HSE06-D3(BJ)": 6.75}, "band_edges_from_the_vacuum_eV": {"r²SCAN+rVV10": {"highest_filled": -6.94, "lowest_empty": -0.99}, "HSE06-D3(BJ)": {"highest_filled": -7.59, "lowest_empty": -0.84}}, "dipole_e_Å": 0.45}, "binding": {"value": {"quantity": "adsorption energy of the whole precursor, which is negative where it binds", "eV": {"r²SCAN+rVV10": -0.77, "HSE06-D3(BJ)": -0.84, "optB88-vdW": -0.81, "rev-vdW-DF2": -0.58, "ωB97M-V": -0.74}, "agreement": "The slab's 5 methods with dispersion agree on the sign, and span 0.26 eV, or 34% of r²SCAN+rVV10's value."}, "held_by": "bonding of its Mo to the face's O and hydrogen bonding of its O to the face's H", "shortest_distances_Å": {"its O to the face's H": 1.93, "its Mo to the face's O": 2.33}, "height_of_its_Mo_above_the_undisturbed_layer's_highest_heavy_atom_Å": -0.7, "bader_charge_of_the_bound_molecule_e": -0.06}, "reactions": [{"sort": "exchange of its Cl with the face's O–H", "equation": "O–H* + MoO₂Cl₂ → O–MoO₂Cl* + HCl", "outcome": "DFT converged a saddle, which in the learned potential leads from the whole precursor to the products. On the way in between the inhibitors, the potential found no hump that lay above both its own top of the reaction and a level 1.1 eV under the gas.", "values": [{"quantity": "energy of the saddle, from the layer and the gas apart", "eV": {"r²SCAN+rVV10": 0.07, "HSE06-D3(BJ)": 0.01, "optB88-vdW": 0.01, "rev-vdW-DF2": 0.21, "ωB97M-V": 0.21}, "agreement": "The slab's 5 methods with dispersion agree on the sign, and span 0.20 eV, about a value near zero."}, {"quantity": "barrier, from the bound precursor to the saddle", "eV": {"r²SCAN+rVV10": 0.84, "HSE06-D3(BJ)": 0.85, "optB88-vdW": 0.82, "rev-vdW-DF2": 0.79, "ωB97M-V": 0.94}, "agreement": "The slab's 5 methods with dispersion span 0.15 eV, or 18% of r²SCAN+rVV10's value."}, {"quantity": "reaction energy with all the products on the surface, from the layer and the gas apart", "eV": {"r²SCAN+rVV10": -0.26, "HSE06-D3(BJ)": -0.34, "optB88-vdW": -0.35, "rev-vdW-DF2": -0.1, "ωB97M-V": -0.28}, "agreement": "The slab's 5 methods with dispersion agree on the sign, and span 0.25 eV, or 96% of r²SCAN+rVV10's value."}, {"quantity": "reaction energy with its last product in the gas, from the layer and the gas apart", "eV": {"r²SCAN+rVV10": -0.09, "HSE06-D3(BJ)": -0.23, "optB88-vdW": -0.17, "rev-vdW-DF2": -0.01, "ωB97M-V": -0.1}, "agreement": "The slab's 5 methods with dispersion agree on the sign, and span 0.22 eV, about a value near zero."}], "states": [{"state": "the reaction's top", "energy_eV": 0.07, "lengths_Å": {"H109–Cl152": 1.41, "Mo149–O106": 1.98, "O106–H109": 1.4, "Mo149–Cl152": 2.75}, "height_of_its_Mo_above_the_undisturbed_layer's_highest_heavy_atom_Å": -0.8, "bonded_neighbours_Å": {"O106": "Si84 1.66, Mo149 1.98", "H109": "Cl152 1.41", "Mo149": "O151 1.67, O150 1.71, O106 1.98, Cl153 2.27, Cl152 2.75", "Cl152": "H109 1.41, Mo149 2.75"}, "bader_charges_e": {"O106": -1.38, "H109": 0.49, "Mo149": 2.57, "Cl152": -0.48}, "gap_eV": {"r²SCAN+rVV10": 2.46, "HSE06-D3(BJ)": 3.47}, "dipole_e_Å": 0.28}, {"state": "the products on the surface", "energy_eV": -0.26, "lengths_Å": {"H109–Cl152": 1.29, "Mo149–O106": 1.85, "O106–H109": 3.23, "Mo149–Cl152": 3.27}, "height_of_its_Mo_above_the_undisturbed_layer's_highest_heavy_atom_Å": -0.9, "bonded_neighbours_Å": {"O106": "Si84 1.65, Mo149 1.85", "H109": "Cl152 1.29", "Mo149": "O151 1.67, O150 1.71, O106 1.85, Cl153 2.26", "Cl152": "H109 1.29"}, "bader_charges_e": {"O106": -1.33, "H109": 0.34, "Mo149": 2.6, "Cl152": -0.33}, "gap_eV": {"r²SCAN+rVV10": 2.99, "HSE06-D3(BJ)": 3.94}, "dipole_e_Å": 0.29}, {"state": "the surface without what leaves", "energy_eV": -0.09, "lengths_Å": {"Mo149–O106": 1.84}, "height_of_its_Mo_above_the_undisturbed_layer's_highest_heavy_atom_Å": -0.9, "bonded_neighbours_Å": {"O106": "Si84 1.66, Mo149 1.84", "Mo149": "O151 1.67, O150 1.71, O106 1.84, Cl153 2.25"}, "bader_charges_e": {"O106": -1.32, "Mo149": 2.59}, "gap_eV": {"r²SCAN+rVV10": 2.81, "HSE06-D3(BJ)": 3.76}, "dipole_e_Å": 0.39}], "positions_Å": {"the reaction's top": "Si84 -0.20 5.88 12.74; O106 -0.39 5.32 14.29; H109 0.70 4.83 15.03; Mo149 -1.04 6.26 15.91; O150 -2.64 6.46 15.36; O151 -0.37 7.79 15.86; Cl152 1.27 4.82 16.32; Cl153 -1.37 5.78 18.10"}}, {"sort": "an attack across the Si–O bond that anchors the inhibitor", "equation": "O–[C₃H₉Si]* + MoO₂Cl₂ → O–MoOCl₂(O[C₃H₉Si])*"}], "rates": {"celsius": [250, 400, 550], "gas_pressure_Pa": 10, "log10_collisions_with_a_site_per_second": [4.2, 4.2, 4.1], "the_whole_molecule": {"vibrations": "estimated", "entropy_of_adsorption_J_per_mol_K_at_400_C_and_1_bar": -195, "desorption": {"log10_prefactor_per_second_at_400_C": 18.1, "arrhenius_activation_energy_eV_at_400_C": {"r²SCAN+rVV10": 0.77, "optB88-vdW": 0.8, "HSE06-D3(BJ)": 0.83, "ωB97M-V": 0.73}, "log10_rate_constant_per_second": {"r²SCAN+rVV10": [10.7, 12.4, "at once"], "rev-vdW-DF2": [12.6, "at once", "at once"], "optB88-vdW": [10.4, 12.1, 13.2], "HSE06-D3(BJ)": [10.1, 11.9, 13.0], "ωB97M-V": [11.1, 12.7, "at once"], "spread": [2.5, null, null]}}, "log10_share_of_sites_taken_if_it_did_not_react": {"r²SCAN+rVV10": [-6.5, -8.2, -9.3], "rev-vdW-DF2": [-8.3, -9.7, -10.5], "optB88-vdW": [-6.2, -8.0, -9.1], "HSE06-D3(BJ)": [-5.9, -7.8, -8.9], "ωB97M-V": [-6.8, -8.5, -9.5], "spread": [2.4, 1.9, 1.6]}}, "reactions": [{"equation": "O–H* + MoO₂Cl₂ → O–MoO₂Cl* + HCl", "vibrations": "calculated and estimated", "over_its_transition_state_from_the_bound_molecule": {"log10_prefactor_per_second_at_400_C": 13.2, "arrhenius_activation_energy_eV_at_400_C": {"r²SCAN+rVV10": 0.84, "rev-vdW-DF2": 0.79, "optB88-vdW": 0.82, "HSE06-D3(BJ)": 0.85, "ωB97M-V": 0.95}, "log10_rate_constant_per_second": {"r²SCAN+rVV10": [5.1, 6.9, 8.1], "rev-vdW-DF2": [5.6, 7.3, 8.4], "optB88-vdW": [5.3, 7.1, 8.2], "HSE06-D3(BJ)": [5.0, 6.8, 8.0], "ωB97M-V": [4.1, 6.1, 7.4], "spread": [1.5, 1.2, 1.0]}}, "log10_reverse_rate_constant_per_second": {"r²SCAN+rVV10": [9.6, 10.4, 10.9], "rev-vdW-DF2": [9.9, 10.6, 11.1], "optB88-vdW": [9.4, 10.2, 10.8], "HSE06-D3(BJ)": [9.4, 10.2, 10.8], "ωB97M-V": [8.1, 9.2, 10.0], "spread": [1.8, 1.4, 1.1]}, "desorption_of_its_by_product": "at once", "log10_chance_that_a_colliding_molecule_reacts_before_it_leaves": {"r²SCAN+rVV10": [-5.6, -5.5, -5.4], "rev-vdW-DF2": [-6.9, -6.5, -6.2], "optB88-vdW": [-5.0, -5.0, -5.0], "HSE06-D3(BJ)": [-5.1, -5.1, -5.0], "ωB97M-V": [-6.9, -6.5, -6.2], "spread": [1.9, 1.5, 1.2]}, "log10_rate_per_site_per_second_if_it_were_the_only_reaction": {"r²SCAN+rVV10": [-1.4, -1.3, -1.2], "rev-vdW-DF2": [-2.7, -2.4, -2.1], "optB88-vdW": [-0.8, -0.9, -0.9], "HSE06-D3(BJ)": [-0.9, -0.9, -0.9], "ωB97M-V": [-2.7, -2.4, -2.1], "spread": [1.9, 1.5, 1.2]}}, {"equation": "O–[C₃H₉Si]* + MoO₂Cl₂ → O–MoOCl₂(O[C₃H₉Si])*, where the inhibitor's group is in square brackets", "note": "By r²SCAN+rVV10 at 550 °C its product mostly falls back, so its rate rests on the assumed further step, and would be higher if that is quicker.", "vibrations": "estimated", "over_its_transition_state_from_the_bound_molecule": {"log10_prefactor_per_second_at_400_C": 13.2, "log10_rate_constant_per_second": {"r²SCAN+rVV10": [-7.5, -2.9, 0.0], "rev-vdW-DF2": [-8.4, -3.6, -0.5], "optB88-vdW": [-8.4, -3.6, -0.5], "HSE06-D3(BJ)": [-9.3, -4.3, -1.1], "ωB97M-V": [-8.5, -3.7, -0.6], "spread": [1.8, 1.4, 1.1]}}, "log10_rate_per_site_per_second_if_it_were_the_only_reaction": {"r²SCAN+rVV10": [-14.1, -11.2, -11.0], "rev-vdW-DF2": [-16.7, -13.2, -11.8], "optB88-vdW": [-14.6, -11.6, -10.5], "HSE06-D3(BJ)": [-15.2, -12.0, -10.7], "ωB97M-V": [-15.4, -12.2, -11.5], "spread": [2.6, 2.0, 1.3]}}]}}, "run_times": ["annealing of the layer with the learned potential PET-MAD and D3(BJ), 2 runs (148 to 160 atoms): 389 to 411 s each on 16 vCPUs (AMD EPYC, Intel Xeon).", "search for the precursor's poses on the layer with the learned potential PET-MAD and D3(BJ), 2 runs (153 to 165 atoms): 727 to 793 s each on 16 vCPUs (Intel Xeon).", "search for the precursor's reaction in the layer with the learned potential PET-MAD and D3(BJ), 4 runs (153 to 165 atoms): 2,456 to 3,928 s each on 16 vCPUs (AMD EPYC, Intel Xeon).", "r²SCAN+rVV10 relaxation of a molecule in the DFT code, with the learned potential PET-MAD choosing the steps, 2 runs (2 to 5 atoms): 15 to 22 s each on 8 vCPUs (AMD EPYC).", "r²SCAN+rVV10 single point of a molecule in the DFT code, with a search for lower electronic states, 2 runs (2 to 5 atoms): 16 to 33 s each on 8 vCPUs (AMD EPYC).", "r²SCAN+rVV10 relaxation, with the learned potential PET-MAD choosing the steps, 20 runs (148 to 165 atoms): 46 to 262 s each on 16 vCPUs (AMD EPYC, Intel Xeon).", "anneals by molecular dynamics, and relaxations with a learned potential, and not DFT, 8 runs (153 to 165 atoms): 125 to 171 s each on one shared H100.", "r²SCAN+rVV10 single point, with a search for lower electronic states, 15 runs (148 to 165 atoms): 69 to 445 s each on 16 vCPUs (AMD EPYC, Intel Xeon).", "r²SCAN+rVV10 search for a saddle in the DFT code, with the learned potential PET-MAD choosing the steps, 4 runs (153 to 165 atoms): 71 to 384 s each on 16 vCPUs (AMD EPYC, Intel Xeon).", "rev-vdW-DF2 single point, with a search for lower electronic states, 3 runs (148 to 160 atoms): 62 to 140 s each on 16 vCPUs (AMD EPYC, Intel Xeon).", "optB88-vdW single point, with a search for lower electronic states, 3 runs (148 to 160 atoms): 46 to 60 s each on 16 vCPUs (AMD EPYC).", "HSE06-D3(BJ) single point, with a search for lower electronic states, 3 runs (148 to 160 atoms): 368 to 645 s each on 16 vCPUs (Intel Xeon).", "ωB97M-V single point, with a search for lower electronic states, 3 runs (148 to 160 atoms): 563 to 1,048 s each on 16 vCPUs (AMD EPYC, Intel Xeon).", "rev-vdW-DF2 single point of a molecule in the DFT code, with a search for lower electronic states, 2 runs (2 to 5 atoms): 15 to 16 s each on 8 vCPUs (AMD EPYC).", "optB88-vdW single point of a molecule in the DFT code, with a search for lower electronic states, 2 runs (2 to 5 atoms): 11 to 15 s each on 8 vCPUs (AMD EPYC).", "HSE06-D3(BJ) single point of a molecule in the DFT code, with a search for lower electronic states, 2 runs (2 to 5 atoms): 14 to 23 s each on 8 vCPUs (AMD EPYC).", "ωB97M-V single point of a molecule in the DFT code, with a search for lower electronic states, 2 runs (2 to 5 atoms): 35 to 38 s each on 8 vCPUs (AMD EPYC).", "rev-vdW-DF2 single points on 6 structures in the DFT code, with a search for lower electronic states, 2 runs (153 to 165 atoms): 236 to 766 s each on 16 vCPUs (AMD EPYC, Intel Xeon).", "optB88-vdW single points on 6 structures in the DFT code, with a search for lower electronic states, 2 runs (153 to 165 atoms): 285 to 1,231 s each on 16 vCPUs (AMD EPYC, Intel Xeon).", "HSE06-D3(BJ) single points on 6 structures in the DFT code, with a search for lower electronic states, 2 runs (153 to 165 atoms): 1,441 to 2,154 s each on 16 vCPUs (AMD EPYC, Intel Xeon).", "a run of the DFT code that needed more memory (165 atoms): 1,505 s on 16 vCPUs (AMD EPYC).", "ωB97M-V single points on 6 structures in the DFT code, with a search for lower electronic states (165 atoms): 2,877 s on 32 vCPUs (AMD EPYC).", "r²SCAN+rVV10 force constants by finite differences in the DFT code, 4 runs (148 to 165 atoms): 467 to 802 s each on 16 vCPUs (AMD EPYC, Intel Xeon).", "r²SCAN+rVV10 force constants by finite differences in the DFT code (5 atoms): 143 s on 8 vCPUs (AMD EPYC).", "ωB97M-V single points on 6 structures in the DFT code, with a search for lower electronic states (153 atoms): 3,909 s on 16 vCPUs (AMD EPYC)."]}